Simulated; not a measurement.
{"series": "Guests making the same hops into vacancies of amorphous Cu₅₀Ta₅₀, in which only the guest changes", "guest": "Rh", "host": "amorphous Cu₅₀Ta₅₀", "what": "One Rh atom on a site of Cu or Ta, hopping into a vacancy of that site's element beside it. A real glass needn't diffuse by vacancies, which can close up, above all when it's warm.", "method": "Plane-wave PAW DFT in our DFT code, in neutral cells at the host's own lattice, with a Gaussian smearing of 0.1 eV and no vibrational terms. r²SCAN relaxed the atoms to about 0.025 eV/Å, and ran climbing-image elastic bands to 0.06, at the one k-point (¼, ¼, ¼) and without the program's default test that a top has only one unstable direction. Its energies are single points with a search for lower electronic states, on a shifted 2×2×2 mesh, with a smooth cutoff centred on 510 eV, and are extrapolated to no smearing. PBEsol and RPBE have the same structures, scaled to the host's volume in that functional, with no relaxation or search of their own, so a very low barrier can come out negative. They start from r²SCAN's state, or for a foreign guest from V to Ni afresh, with a moment on it.", "search": "The learned potential PET-MAD-S 1.6 tried 24 random vacancies, each with up to three of its nearest like atoms. 12 stayed open at both ends of a hop with a barrier, and each took its easiest such hop. r²SCAN ran 10 of them for the host's own atom, and these are among those that it confirmed. So they aren't a fair sample of all its sites, and probably favour that atom over a guest. A guest starts from that atom's band. The potential also relaxed three bowed paths for it, and r²SCAN ran the lowest that went another way, if that was about as low. Other neighbours' hops, and the vacancy's way back round the guest, weren't tried.", "definitions": "The substitution energy is that of exchanging a host atom for the guest, with both elements as reservoirs. It and the binding count from any lower state to which the host relaxed once its atom was put back (host_settled_by_eV). A vacancy's formation energy is against its own element too. The binding is positive where the guest makes the vacancy cheaper to form. The barrier is the path's top over its start. The activation over the host's own atom is the guest's barrier, less that atom's on the same hop and less the binding. An element's reference is its crystal, relaxed in each functional: face-centred cubic Rh; face-centred cubic Cu; body-centred cubic Ta. A rate is (kT/h) exp(−barrier/kT), with that prefactor assumed, for a guest that is already at the start. It ignores the hop back, and so is no rate of diffusion. Neighbours lie within 0.45 Å of the sum of the two covalent radii. Charges and volumes are Bader's, and are null where the program warned of unstable basins at or beside the guest, and for Be, whose charges proved erratic. Moments are Hirshfeld's, and in a host that is otherwise no magnet a small one on the cell alone may be an artefact. atoms_near lists those within 3.6 Å of the guest, by their x, y and z from it in Å. band is at the one k-point, and gives each image's distance of the guest from its start in Å, and its energy in eV. Of the other bands, an unfinished one was usually stopped as too high, so its top is no saddle, and one to no well ends under 0.05 eV below its top. band's_warnings are the program's own codes. estimated_change_at_a_relaxed_volume_eV comes from the pressures and the bulk modulus, and isn't included in any value.", "lab_check": "This missed its check. In 14 cases in glasses of metals alone, changes between guests in the main method's mean activation over the host's own atom were set against those in measured activation energies of diffusion (Hahn et al., 1987; Dörner and Mehrer, 1991; Sharma et al., 1994; Faupel et al., 2003). They were off by a mean of 0.28 eV, or 99% of their measured size, and 3 of the 6 over 0.3 eV had the right sign. No barrier, binding, substitution energy or vacancy's energy was checked by itself.", "known_errors": "Sites differ, and one guest's barriers in one host scatter by a median 60% of their mean. A missed path leaves a barrier too high. Twice as many bowed paths from another seed moved 48 barriers by a mean of 0.000 eV (0.0% of their mean size). Going from the one k-point to the mesh moved 1309 barriers of voids and vacancies by a mean of 0.05 eV (5% of their mean size), and a 3×3×3 mesh then moved 16 voids' barriers by a mean of 0.02 eV (1% of their mean size). VASP's r²SCAN, on the same structures, differed from 23 barriers by a mean of 0.005 eV (0.5% of their mean size). The test of a top's order left 13 voids' barriers unchanged, 12 of them in metallic glasses. Three more, in trial cells of nitrides, gave no comparison, as the repeat found a lower start. No larger cell was tried.", "the_host": {"cells": "3 periodic cells with no surface, chosen from four or five for a low energy and no strong Bragg peak, though so small a cell can be partly ordered or demixed. Learned potentials quenched them from the melt (NEP89, under 1 GPa, at about 2 K/ps; PET-MAD-S 1.6 at about 50 K/ps). The learned PET-MAD-S 1.6 annealed each briefly and kept whichever of 550 or more local disturbances, swaps of unlike atoms among them, lowered it, and r²SCAN relaxed it to about zero stress. Such a glass can still settle further, and a deposited film can be more porous, less pure or crystalline.", "atoms_in_a_cell": {"Cu": 50, "Ta": 50}, "in_r²SCAN_without_spin": {"density_g_cm3": 13.54, "one_cell's_rough_bulk_modulus_GPa": 190, "states_at_the_Fermi_level_per_eV_and_atom": 0.66}}, "over_the_hops": {"on_Cu_sites": {"substitution_energy_eV": {"count": 2, "mean": {"r²SCAN": -1.11, "PBEsol": -1.01, "RPBE": -1.07}, "r²SCAN's_range": [-1.2, -1.02], "r²SCAN's_standard_error": 0.09, "methods'_agreement_beyond_0.05_eV": {"on_each_member's_sign": {"agree": 2, "disagree": 0}, "on_each_pair's_order": {"agree": 1, "disagree": 0}}}, "binding_to_the_vacancy_eV": {"count": 2, "mean": {"r²SCAN": 0.05, "PBEsol": 0.03, "RPBE": 0.03}, "r²SCAN's_range": [-0.01, 0.11], "r²SCAN's_standard_error": 0.06, "methods'_agreement_beyond_0.05_eV": {"on_each_member's_sign": {"agree": 1, "disagree": 0, "too_close_to_tell": 1}, "on_each_pair's_order": {"agree": 1, "disagree": 0}}}, "barrier_eV": {"count": 2, "mean": {"r²SCAN": 0.82, "PBEsol": 0.76, "RPBE": 0.67}, "r²SCAN's_range": [0.4, 1.24], "r²SCAN's_standard_error": 0.42, "methods'_agreement_beyond_0.05_eV": {"on_each_member's_sign": {"agree": 2, "disagree": 0}, "on_each_pair's_order": {"agree": 1, "disagree": 0}}}, "activation_over_the_host's_own_atom_eV": {"count": 2, "mean": {"r²SCAN": 0.0, "PBEsol": 0.0, "RPBE": 0.04}, "r²SCAN's_range": [-0.12, 0.11], "r²SCAN's_standard_error": 0.11, "methods'_agreement_beyond_0.05_eV": {"on_each_member's_sign": {"agree": 1, "disagree": 0, "too_close_to_tell": 1}, "on_each_pair's_order": {"agree": 1, "disagree": 0}}}}, "on_Ta_sites": {"substitution_energy_eV": {"count": 2, "mean": {"r²SCAN": -0.83, "PBEsol": -0.77, "RPBE": -0.78}, "r²SCAN's_range": [-0.97, -0.68], "r²SCAN's_standard_error": 0.15, "methods'_agreement_beyond_0.05_eV": {"on_each_member's_sign": {"agree": 2, "disagree": 0}, "on_each_pair's_order": {"agree": 1, "disagree": 0}}}, "binding_to_the_vacancy_eV": {"count": 2, "mean": {"r²SCAN": -0.33, "PBEsol": -0.35, "RPBE": -0.26}, "r²SCAN's_range": [-0.48, -0.17], "r²SCAN's_standard_error": 0.15, "methods'_agreement_beyond_0.05_eV": {"on_each_member's_sign": {"agree": 2, "disagree": 0}, "on_each_pair's_order": {"agree": 1, "disagree": 0}}}, "barrier_eV": {"count": 2, "mean": {"r²SCAN": 0.92, "PBEsol": 0.88, "RPBE": 0.83}, "r²SCAN's_range": [0.43, 1.41], "r²SCAN's_standard_error": 0.49, "methods'_agreement_beyond_0.05_eV": {"on_each_member's_sign": {"agree": 2, "disagree": 0}, "on_each_pair's_order": {"agree": 1, "disagree": 0}}}, "activation_over_the_host's_own_atom_eV": {"count": 2, "mean": {"r²SCAN": 0.82, "PBEsol": 0.85, "RPBE": 0.69}, "r²SCAN's_range": [0.69, 0.96], "r²SCAN's_standard_error": 0.13, "methods'_agreement_beyond_0.05_eV": {"on_each_member's_sign": {"agree": 2, "disagree": 0}, "on_each_pair's_order": {"agree": 1, "disagree": 0}}}}}, "hops": [{"hop": 1, "cell": 1, "between_sites_of": "Cu", "barrier_eV": {"r²SCAN": 0.4, "PBEsol": 0.32, "RPBE": 0.27}, "end_over_start_eV": {"r²SCAN": -0.19, "PBEsol": -0.26, "RPBE": -0.36}, "substitution_energy_eV": {"r²SCAN": -1.2, "PBEsol": -1.11, "RPBE": -1.16}, "binding_to_the_vacancy_eV": {"r²SCAN": 0.11, "PBEsol": 0.06, "RPBE": 0.08}, "activation_over_the_host's_own_atom_eV": {"r²SCAN": -0.12, "PBEsol": -0.1, "RPBE": -0.04}, "barrier_of_the_host's_own_atom_eV": {"r²SCAN": 0.41, "PBEsol": 0.36, "RPBE": 0.22}, "vacancy's_formation_energy_with_no_guest_eV": {"r²SCAN": 1.81, "PBEsol": 1.83, "RPBE": 1.63}, "log10_of_the_hop's_rate_per_s": {"100 °C": {"r²SCAN": 7.5, "PBEsol": 8.5, "RPBE": 9.3, "spread": 1.8}, "400 °C": {"r²SCAN": 10.1, "PBEsol": 10.7, "RPBE": 11.2, "spread": 1.1}}, "in_r²SCAN": {"with_no_vacancy": {"distance_from_the_site_Å": 0.0, "neighbours": {"Cu": {"count": 5, "shortest_Å": 2.55, "mean_Å": 2.65}, "Ta": {"count": 8, "shortest_Å": 2.61, "mean_Å": 2.91}}, "charge_e": null, "moment_μB": 0.0}, "at_the_start": {"neighbours": {"Cu": {"count": 4, "shortest_Å": 2.56, "mean_Å": 2.71}, "Ta": {"count": 8, "shortest_Å": 2.57, "mean_Å": 2.87}}, "charge_e": null, "moment_μB": 0.0, "atoms_near": "Cu -1.43 1.03 -1.85; Ta 1.32 -1.95 -1.04; Ta -0.92 0.41 2.43; Cu -1.55 2.14 0.27; Cu 0.71 0.32 -2.54; Ta 2.26 0.56 1.44; Ta 0.91 2.43 -0.92; Ta -2.86 -0.25 0.63; Cu 0.49 2.45 1.63; Ta -1.61 -1.81 -1.79; Ta 1.01 -1.96 2.11; Ta 3.06 0.30 -1.11"}, "at_the_top": {"neighbours": {"Cu": {"count": 3, "shortest_Å": 2.64, "mean_Å": 2.82}, "Ta": {"count": 9, "shortest_Å": 2.61, "mean_Å": 2.98}}, "charge_e": -1.19, "volume_Å³": 20.1, "moment_μB": 0.0, "atoms_near": "Ta 1.96 -1.28 -1.17; Ta -1.20 -1.25 -1.98; Cu -1.05 1.53 -1.88; Ta -2.57 0.47 0.61; Ta -0.55 1.23 2.37; Ta 1.45 -1.24 2.04; Cu 1.08 0.87 -2.56; Cu -1.08 2.71 0.16; Ta 2.61 1.27 1.26; Ta 0.26 -3.23 -0.09; Ta 1.30 3.00 -1.04; Ta -2.54 -2.40 0.16"}, "moving_most_across_the_top": "the guest", "at_the_end": {"neighbours": {"Cu": {"count": 1, "shortest_Å": 2.91, "mean_Å": 2.91}, "Ta": {"count": 9, "shortest_Å": 2.59, "mean_Å": 2.82}}, "charge_e": -1.51, "volume_Å³": 20.7, "moment_μB": 0.0}, "jump_Å": 1.85, "neighbours_left_behind": 6, "other_atoms_that_moved_over_1_Å": [], "band": [[0.0, 0.0], [0.0, 0.03], [0.2, 0.19], [0.8, 0.39], [1.4, 0.18], [1.8, -0.06], [1.9, -0.11]], "moved_with_spin": false, "rise_in_the_cell's_pressure_from_start_to_top_GPa": -0.08, "estimated_change_at_a_relaxed_volume_eV": {"barrier": 0.0}}}, {"hop": 2, "cell": 1, "between_sites_of": "Ta", "barrier_eV": {"r²SCAN": 1.41, "PBEsol": 1.34, "RPBE": 1.25}, "end_over_start_eV": {"r²SCAN": 0.64, "PBEsol": 0.58, "RPBE": 0.53}, "substitution_energy_eV": {"r²SCAN": -0.68, "PBEsol": -0.63, "RPBE": -0.66}, "binding_to_the_vacancy_eV": {"r²SCAN": -0.17, "PBEsol": -0.23, "RPBE": -0.18}, "activation_over_the_host's_own_atom_eV": {"r²SCAN": 0.96, "PBEsol": 1.0, "RPBE": 0.82}, "barrier_of_the_host's_own_atom_eV": {"r²SCAN": 0.62, "PBEsol": 0.58, "RPBE": 0.61}, "vacancy's_formation_energy_with_no_guest_eV": {"r²SCAN": 2.24, "PBEsol": 2.27, "RPBE": 2.0}, "log10_of_the_hop's_rate_per_s": {"100 °C": {"r²SCAN": -6.1, "PBEsol": -5.2, "RPBE": -3.9, "spread": 2.2}, "400 °C": {"r²SCAN": 2.6, "PBEsol": 3.1, "RPBE": 3.8, "spread": 1.2}}, "in_r²SCAN": {"with_no_vacancy": {"distance_from_the_site_Å": 0.2, "neighbours": {"Cu": {"count": 4, "shortest_Å": 2.67, "mean_Å": 2.73}, "Ta": {"count": 10, "shortest_Å": 2.5, "mean_Å": 3.0}}, "charge_e": -1.09, "volume_Å³": 18.7, "moment_μB": 0.0}, "at_the_start": {"neighbours": {"Cu": {"count": 4, "shortest_Å": 2.69, "mean_Å": 2.7}, "Ta": {"count": 9, "shortest_Å": 2.54, "mean_Å": 3.06}}, "charge_e": -0.88, "volume_Å³": 20.1, "moment_μB": 0.0, "atoms_near": "Ta 1.36 2.13 0.16; Cu 0.94 -2.12 1.37; Cu -0.94 -0.85 2.37; Cu 0.04 1.49 -2.26; Cu -0.04 -0.86 -2.58; Ta -2.78 0.33 0.76; Ta -2.31 0.25 -1.78; Ta -1.33 2.73 -0.18; Ta -0.69 1.86 2.34; Ta 1.86 -2.22 -1.06; Ta 1.57 0.10 2.70; Ta 2.55 0.51 -2.15; Ta 3.45 -0.05 0.58"}, "at_the_top": {"neighbours": {"Cu": {"count": 3, "shortest_Å": 2.59, "mean_Å": 2.61}, "Ta": {"count": 6, "shortest_Å": 2.66, "mean_Å": 3.05}}, "charge_e": -0.65, "volume_Å³": 20.4, "moment_μB": 0.0, "atoms_near": "Cu 0.65 0.07 -2.51; Cu -0.20 0.07 2.61; Cu 1.73 -1.15 1.62; Ta -2.12 1.30 0.95; Ta -1.67 1.28 -1.64; Ta 2.59 -1.12 -0.83; Ta 0.46 -3.08 0.09; Cu 0.78 2.37 -2.03; Cu -0.39 -2.33 2.39; Cu -2.43 -0.91 2.26; Ta 2.06 2.74 0.35; Ta -3.21 -1.00 -0.75"}, "moving_most_across_the_top": "the guest", "at_the_end": {"neighbours": {"Cu": {"count": 7, "shortest_Å": 2.58, "mean_Å": 2.85}, "Ta": {"count": 7, "shortest_Å": 2.58, "mean_Å": 3.02}}, "charge_e": -0.79, "volume_Å³": 19.4, "moment_μB": 0.0}, "jump_Å": 2.41, "neighbours_left_behind": 7, "other_atoms_that_moved_over_1_Å": [], "band": [[0.0, 0.0], [0.3, 0.16], [0.7, 0.79], [1.2, 1.36], [1.8, 0.94], [2.1, 0.72], [2.4, 0.68]], "moved_with_spin": false, "rise_in_the_cell's_pressure_from_start_to_top_GPa": -0.01, "estimated_change_at_a_relaxed_volume_eV": {"barrier": 0.0}}}, {"hop": 3, "cell": 2, "between_sites_of": "Ta", "barrier_eV": {"r²SCAN": 0.43, "PBEsol": 0.41, "RPBE": 0.41}, "end_over_start_eV": {"r²SCAN": -0.33, "PBEsol": -0.33, "RPBE": -0.31}, "substitution_energy_eV": {"r²SCAN": -0.97, "PBEsol": -0.91, "RPBE": -0.91}, "binding_to_the_vacancy_eV": {"r²SCAN": -0.48, "PBEsol": -0.47, "RPBE": -0.35}, "activation_over_the_host's_own_atom_eV": {"r²SCAN": 0.69, "PBEsol": 0.7, "RPBE": 0.56}, "barrier_of_the_host's_own_atom_eV": {"r²SCAN": 0.22, "PBEsol": 0.18, "RPBE": 0.2}, "vacancy's_formation_energy_with_no_guest_eV": {"r²SCAN": 2.41, "PBEsol": 2.34, "RPBE": 2.19}, "log10_of_the_hop's_rate_per_s": {"100 °C": {"r²SCAN": 7.1, "PBEsol": 7.3, "RPBE": 7.4, "spread": 0.3}, "400 °C": {"r²SCAN": 9.9, "PBEsol": 10.0, "RPBE": 10.1, "spread": 0.2}}, "in_r²SCAN": {"with_no_vacancy": {"distance_from_the_site_Å": 0.2, "neighbours": {"Cu": {"count": 6, "shortest_Å": 2.52, "mean_Å": 2.74}, "Ta": {"count": 6, "shortest_Å": 2.63, "mean_Å": 2.81}}, "charge_e": -1.07, "volume_Å³": 18.4, "moment_μB": 0.0}, "at_the_start": {"neighbours": {"Cu": {"count": 6, "shortest_Å": 2.58, "mean_Å": 2.76}, "Ta": {"count": 5, "shortest_Å": 2.69, "mean_Å": 2.79}}, "charge_e": -0.92, "volume_Å³": 19.4, "moment_μB": 0.0, "atoms_near": "Cu 0.71 -1.34 2.09; Cu 2.22 0.81 -1.11; Cu 0.74 1.09 2.29; Cu -1.92 1.76 -0.47; Ta -2.02 -0.52 -1.69; Ta -0.43 -2.70 -0.05; Ta 0.66 -1.33 -2.37; Ta 0.62 2.79 0.19; Ta 0.11 1.53 -2.43; Cu -1.57 1.68 1.84; Cu 2.90 -0.80 0.98; Cu 2.84 1.64 1.14"}, "at_the_top": {"neighbours": {"Cu": {"count": 4, "shortest_Å": 2.56, "mean_Å": 2.63}, "Ta": {"count": 8, "shortest_Å": 2.55, "mean_Å": 3.12}}, "charge_e": -0.84, "volume_Å³": 20.1, "moment_μB": 0.0, "atoms_near": "Ta -1.18 -0.24 -2.25; Cu 1.70 -1.10 1.57; Ta 0.48 -2.47 -0.53; Cu -1.08 2.11 -1.01; Cu -0.66 2.21 1.33; Cu 1.57 1.32 1.77; Ta -2.37 -1.81 -0.16; Ta -0.73 -2.18 2.18; Ta 1.51 -1.07 -2.76; Ta 1.47 3.04 -0.31; Ta -3.30 0.94 0.02; Cu 3.02 0.95 -1.44; Ta 1.02 1.80 -2.86"}, "moving_most_across_the_top": "the guest", "at_the_end": {"neighbours": {"Cu": {"count": 6, "shortest_Å": 2.57, "mean_Å": 2.86}, "Ta": {"count": 7, "shortest_Å": 2.49, "mean_Å": 2.94}}, "charge_e": -0.92, "volume_Å³": 19.4, "moment_μB": 0.0}, "jump_Å": 2.31, "neighbours_left_behind": 5, "other_atoms_that_moved_over_1_Å": [], "band": [[0.0, 0.0], [0.4, 0.1], [1.0, 0.36], [1.4, 0.2], [1.9, -0.19], [2.1, -0.36], [2.3, -0.42]], "moved_with_spin": false, "rise_in_the_cell's_pressure_from_start_to_top_GPa": 0.06, "estimated_change_at_a_relaxed_volume_eV": {"barrier": 0.0}}}, {"hop": 4, "cell": 3, "between_sites_of": "Cu", "barrier_eV": {"r²SCAN": 1.24, "PBEsol": 1.2, "RPBE": 1.07}, "end_over_start_eV": {"r²SCAN": 0.29, "PBEsol": 0.27, "RPBE": 0.15}, "substitution_energy_eV": {"r²SCAN": -1.02, "PBEsol": -0.92, "RPBE": -0.99}, "binding_to_the_vacancy_eV": {"r²SCAN": -0.01, "PBEsol": -0.01, "RPBE": -0.02}, "activation_over_the_host's_own_atom_eV": {"r²SCAN": 0.11, "PBEsol": 0.11, "RPBE": 0.12}, "barrier_of_the_host's_own_atom_eV": {"r²SCAN": 1.14, "PBEsol": 1.1, "RPBE": 0.97}, "vacancy's_formation_energy_with_no_guest_eV": {"r²SCAN": 0.45, "PBEsol": 0.48, "RPBE": 0.47}, "log10_of_the_hop's_rate_per_s": {"100 °C": {"r²SCAN": -3.9, "PBEsol": -3.3, "RPBE": -1.6, "spread": 2.3}, "400 °C": {"r²SCAN": 3.8, "PBEsol": 4.2, "RPBE": 5.1, "spread": 1.3}}, "in_r²SCAN": {"with_no_vacancy": {"distance_from_the_site_Å": 0.0, "neighbours": {"Cu": {"count": 6, "shortest_Å": 2.49, "mean_Å": 2.67}, "Ta": {"count": 6, "shortest_Å": 2.56, "mean_Å": 2.75}}, "charge_e": -1.14, "volume_Å³": 17.0, "moment_μB": 0.0}, "at_the_start": {"neighbours": {"Cu": {"count": 5, "shortest_Å": 2.46, "mean_Å": 2.63}, "Ta": {"count": 6, "shortest_Å": 2.55, "mean_Å": 2.72}}, "charge_e": -1.23, "volume_Å³": 17.4, "moment_μB": 0.0, "atoms_near": "Cu -0.87 0.51 -2.24; Ta 1.36 -0.96 -1.93; Cu 1.39 2.01 -0.75; Ta 1.58 -1.37 1.46; Ta -1.20 0.10 2.27; Cu 1.25 1.48 1.72; Ta -2.62 -0.15 -0.40; Ta -1.10 2.44 0.00; Cu -1.17 -2.21 1.03; Cu -1.05 -2.22 -1.38; Ta 3.31 0.34 0.05"}, "at_the_top": {"neighbours": {"Cu": {"count": 3, "shortest_Å": 2.47, "mean_Å": 2.54}, "Ta": {"count": 8, "shortest_Å": 2.39, "mean_Å": 3.01}}, "charge_e": -1.01, "volume_Å³": 19.0, "moment_μB": 0.0, "atoms_near": "Ta 1.22 0.94 -1.83; Ta 1.14 -0.01 2.16; Cu -1.97 -1.00 -1.11; Cu -1.80 -1.03 1.44; Cu -1.07 1.94 -1.40; Ta 2.58 -1.10 -0.17; Ta 0.14 -2.96 1.05; Ta -1.57 1.36 2.41; Cu -0.78 -0.23 -3.14; Ta -3.08 1.16 -0.06; Ta 2.81 1.68 0.59; Cu 0.89 3.28 -0.32; Ta 0.14 -2.80 -2.02"}, "moving_most_across_the_top": "the guest", "at_the_end": {"neighbours": {"Cu": {"count": 3, "shortest_Å": 2.54, "mean_Å": 2.68}, "Ta": {"count": 8, "shortest_Å": 2.55, "mean_Å": 2.8}}, "charge_e": -1.36, "volume_Å³": 18.9, "moment_μB": 0.0}, "jump_Å": 3.28, "neighbours_left_behind": 7, "other_atoms_that_moved_over_1_Å": [], "band": [[0.0, 0.0], [0.2, 0.21], [0.7, 0.81], [1.5, 1.27], [2.3, 0.99], [2.9, 0.49], [3.2, 0.41], [3.3, 0.38]], "moved_with_spin": false, "rise_in_the_cell's_pressure_from_start_to_top_GPa": 0.24, "estimated_change_at_a_relaxed_volume_eV": {"barrier": 0.01}}}], "run_times": ["r²SCAN relaxations and elastic bands in our DFT code, for a hop into a vacancy, 7 runs (99 atoms): 27 to 59 s each on one H200.", "searches for lower electronic states, and single points in r²SCAN, PBEsol and RPBE, in our DFT code, 14 runs (99 to 100 atoms): 49 to 163 s each on one H200.", "a search for paths on the learned potential PET-MAD-S 1.6, 4 runs (99 atoms): 367 to 929 s each on 4 vCPUs (AMD EPYC, Intel Xeon).", "r²SCAN relaxations in our DFT code, of a guest on the host's site, 4 runs (100 atoms): 226 to 383 s each on 8 vCPUs (AMD EPYC).", "r²SCAN relaxations and elastic bands in our DFT code, for a hop into a vacancy (99 atoms): 32 s on one H100.", "r²SCAN relaxation of an element's crystal in our DFT code, 3 runs (1 atoms): 9 to 11 s each on 8 vCPUs (AMD EPYC).", "PBEsol relaxation of an element's crystal in our DFT code, 3 runs (1 atoms): 7 to 8 s each on 8 vCPUs (AMD EPYC).", "RPBE relaxation of an element's crystal in our DFT code, 3 runs (1 atoms): 8 to 9 s each on 8 vCPUs (AMD EPYC).", "searches for lower electronic states, and single points in r²SCAN, PBEsol and RPBE, in our DFT code (100 atoms): 58 s on one H100."]}